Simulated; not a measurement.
{"formula": "Hg3ZrO2F6", "space_group": "P-3m1", "property": "electric field gradients and quadrupole couplings", "method": {"name": "r²SCAN+rVV10", "program": "dft", "known_error": "These runs use's own PAW data, which differ from the ground state's."}, "notes": ["The gradients are for atoms at rest. Vzz is the tensor's principal value of largest size. A coupling is the size of eQVzz/h, for the isotope's tabulated quadrupole moment Q (Stone, IAEA, INDC(NDS)-0833, 2021).", "Spin–orbit coupling is left out, which can move the gradients at and beside Hg. In our tests it moved some heavy elements' by next to nothing, and Bi's in Bi₂Se₃ by over half.", "We haven't compared a gradient at Hg with measurement, so the known error doesn't cover it.", "The remaining notes are on the crystal's structure and ground state.", "The gap of a halide in r²SCAN+rVV10 is typically 25 to 35% too narrow, by our tests."], "caution": "Some of these results are doubtful; see the notes after them.", "values": {"sites": {"Hg": {"Vzz_1e21_V_per_m2": -50.1, "asymmetry": 0.06, "Vzz_axis": "towards a neighbouring O", "isotope": "201Hg", "quadrupole_coupling_size_MHz": 469, "highest_NQR_line_MHz": 234}, "Zr": {"Vzz_1e21_V_per_m2": -0.024, "asymmetry": 0.0, "isotope": "91Zr", "quadrupole_coupling_size_MHz": 0.103, "highest_NQR_line_MHz": 0.031}, "O": {"Vzz_1e21_V_per_m2": -11.4, "asymmetry": 0.0, "isotope": "17O", "quadrupole_coupling_size_MHz": 7.08, "highest_NQR_line_MHz": 2.12}, "F": {"Vzz_1e21_V_per_m2": 2.92, "asymmetry": 0.85}}}, "structure": {"cell": {"a": 6.84, "c": 5.285}, "sites": [["Hg", "3e", 0.5, 0, 0], ["Zr", "1b", 0, 0, 0.5], ["O", "2d", "1/3", "2/3", 0.1095], ["F", "6i", 0.139, 0.861, 0.7193]], "relaxed_in": "r²SCAN+rVV10", "starting_structure": "a guess, made by putting other elements into another crystal's structure, and relaxing or resizing it with learned potentials"}, "ground_state": {"method": "r²SCAN+rVV10", "program": "dft", "energy_above_hull_meV_per_atom": 1, "magnetic_order": "none"}, "notes_on_the_results": {"notes": ["Among the atoms of Hg, Vzz lies along 3 different directions.", "Where the asymmetry is near 1, Vzz's sign and axis say little.", "The remaining notes are on the crystal's structure and ground state.", "The crystal's relaxation began in space group C2/m with 12 atoms in the primitive cell, and ended within 0.03 Å of the higher symmetry of space group P-3m1."]}, "run_times": {"this_property": ["r²SCAN+rVV10 single point with electric field gradients (12 atoms, 192 k-points): 48 s on 4 vCPUs (Intel Xeon)."]}}